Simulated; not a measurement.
{"formula": "Ag2SiF6", "space_group": "C2/m", "property": "band gap under pressure", "method": {"name": "r²SCAN, from cells of slightly less and more volume with the shape and atoms relaxed, at 0 K", "program": "dft", "known_error": "In our tests of r²SCAN on nine mostly stiff crystals without moments, the gap's dE/d ln V was on average 1.0 eV from the measured one and its dE/dP 7 meV per GPa, though a soft crystal's error per GPa can be many times that."}, "notes": ["The remaining notes are on the crystal's structure and ground state.", "r²SCAN puts Cu's and Ag's filled d levels too high, so such a compound's gap is typically 1 to 2 eV too narrow, and can close."], "values": {"gap_slope_with_pressure_meV_per_GPa": -54.2, "gap_slope_with_log_volume_eV": 1.31, "least_direct_gap_slope_with_log_volume_eV": 1.34, "hydrostatic_bulk_modulus_GPa": 24.2}, "structure": {"cell": {"a": 9.436, "b": 5.349, "c": 5.893, "beta": 128.36}, "sites": [["Ag", "4i", 0.2221, 0, 0.7163], ["Si", "2a", 0, 0, 0], ["F", "4i", 0.219, 0, 0.3041], ["F", "8j", 0.048, 0.2238, 0.853]], "relaxed_in": "r²SCAN", "starting_structure": "a calculated one from the Open Quantum Materials Database"}, "ground_state": {"method": "r²SCAN", "program": "dft", "energy_above_hull_meV_per_atom": 0, "band_gap_eV": 3.0, "magnetic_order": "none"}, "notes_on_the_results": {"notes": ["With 2% less and more volume (steps of 0.02 in ln V), and the shape and atoms relaxed, the pressure changes by +0.53 and −0.44 GPa, which is a bulk modulus of 24.2 GPa. Each 1% of volume changes a by 0.48%, b by 0.36% and c by −0.13%, and the angles too.", "The r²SCAN gap changes by −22 meV when squeezed and by +30 meV when stretched, so dE/d ln V is 1.31 eV and dE/dP is −54.2 meV per GPa.", "The least direct gap changes by −28 meV when squeezed and by +26 meV when stretched, so its dE/d ln V is 1.34 eV and its dE/dP is −55.5 meV per GPa.", "The remaining notes are on the crystal's structure and ground state.", "The crystal's relaxation began in space group P2_1/c with 18 atoms in the primitive cell, and ended within 0.03 Å of the higher symmetry of space group C2/m."]}, "run_times": {"this_property": ["r²SCAN relaxation in a fixed cell, 9 runs (9 atoms, 320 k-points): from 5 s (1 step) to 13 s (4 steps) on 16 vCPUs, summing to 84 s.", "r²SCAN single point with band energies, 3 runs (9 atoms): from 4 s (75 k-points, bands at 61 k-points) to 5 s (72 k-points, bands at 61 k-points) on 4 vCPUs (AMD EPYC), summing to 14 s.", "Together these used 23 vCPU-minutes."]}}